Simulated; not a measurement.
{"formula": "NiV(PO4)2", "space_group": "P2_1/m", "property": "lattice thermal conductivity", "of": {"temperature_K": 600}, "method": {"name": "the phonons' Boltzmann equation with three-phonon, four-phonon and isotope scattering but none by spins, and wave-like tunnelling between branches, on forces from r²SCAN+U", "program": "The DFT code, phono3py 4.13 and FourPhonon 1.3, with our own scripts for the force constants", "known_error": "In our test of r²SCAN near 300 K on 44 crystals that are bonded in three dimensions, it lay typically 13% above single crystals' measured values and 50% above polycrystals', and one in ten was off by a factor of 2. None of those was a metal or a magnet, or held hydrogen."}, "notes": ["The crystal is taken as perfectly ordered, and any mixing of its elements on one kind of site, as in a solid solution, would usually lower the conductivity, and greatly if their masses differ widely.", "The conductivity is a mean over directions, for the perfect lattice as it is at 0 K, whether or not that survives to this temperature.", "The force constants were fitted to the forces in 36 randomly displaced supercells, with Born charges found by perturbation theory with PBEsol+U, on the crystal as relaxed in that, with a U of 6.2 eV on Ni and 2.4 eV on V.", "The forces are those of the antiferromagnetic state that was calculated, at 0 K. Heat that the spins carry is left out, and so is their scattering of phonons. That scattering would lower the lattice's part, above all where the spins are disordered. In our test at 300 K, MnF₂, MnO and MnTe, and NiO and Fe₂O₃ with a U, came out at 0.7 to 1.4 times their measured conductivities, but Cr₂O₃ at 3.4 times.", "The strongest bonds set the cubic forces' share, which says little of a loosely held atom.", "The carriers' medians are weighted by the heat that each mode carries, and that of the free path needn't be the product of the other two. These medians follow whichever modes still carry the heat, so more scattering can raise them.", "Branches are counted from the lowest at each wavevector.", "The phonons' mesh has 315 wavevectors, and a listed mode's share of the heat is that of all its equivalent wavevectors together. The modes nearest Γ also stand for the longer waves that the mesh misses, so their shares, and those of the lowest frequencies, depend on the mesh.", "Tunnelling between branches is in the conductivity, and is left out of the shares of the heat and of the medians.", "An element's sites are numbered in the order in which the structure lists them.", "The heat capacity and the diffusivity too are the vibrations' alone.", "Wavevectors q are in the reciprocal axes of the conventional cell.", "The remaining notes are on the crystal's structure and ground state.", "In our tests on oxides, the gap in r²SCAN with a U missed measured ones by 0.5 eV on average, and was about as often too wide as too narrow.", "r²SCAN+U can choose the wrong magnetic order, or give one to a crystal that really has none."], "structure": {"cell": {"a": 4.769, "b": 5.768, "c": 9.713, "beta": 88.18}, "sites": [["Ni", "2e", 0.0543, 0.25, 0.232], ["V", "2e", 0.4678, 0.25, 0.7285], ["P", "2e", 0.5907, 0.25, 0.4069], ["P", "2e", 0.8776, 0.25, 0.9073], ["O", "2e", 0.1918, 0.25, 0.8649], ["O", "2e", 0.2793, 0.25, 0.3969], ["O", "2e", 0.6572, 0.25, 0.5653], ["O", "2e", 0.8391, 0.25, 0.0596], ["O", "4f", 0.2766, 0.5464, 0.1671], ["O", "4f", 0.2586, 0.539, 0.6613]], "relaxed_in": "r²SCAN+U (U = 2.4 eV on Ni and 1 eV on V)", "starting_structure": "a calculated one from the Materials Project"}, "values": {"conductivity_W_per_m_K": 4.9, "conductivity_by_axis_W_per_m_K": {"a": 5.5, "b": 4.5, "c": 4.8}, "principal_conductivities_W_per_m_K": [4.4, 4.5, 5.8], "isotopically_pure_conductivity_W_per_m_K": 4.9, "conductivity_in_100_nm_grains_W_per_m_K": 3.7, "conductivity_by_axis_within_one_100_nm_grain_W_per_m_K": {"a": 4.1, "b": 3.5, "c": 3.5}, "frequency_below_which_heat_is_carried_in_100_nm_grains_cm-1": {"50%": 89, "90%": 214}, "percent_of_heat_by_the_lowest_three_branches_in_100_nm_grains": 68, "lattice_thermal_diffusivity_mm2_per_s": 1.5, "isochoric_heat_capacity_MJ_per_m3_K": 3.22, "heat_carriers": {"median_free_path_nm": 24, "median_speed_km_per_s": 3.6, "median_lifetime_ps": 6.4, "percent_of_heat_capacity_that_carries_half_the_heat": 0.7}, "frequency_below_which_heat_is_carried_cm-1": {"50%": 74, "90%": 168}, "percent_of_heat_by_frequency_cm-1": {"0 to 50": 26, "50 to 100": 43, "100 to 150": 19, "150 to 200": 4, "200 to 250": 2, "250 to 300": 2, "over 300": 5}, "percent_of_heat_by_branch": {"1": 26, "2": 26, "3": 23, "4": 7, "5": 5, "6": 2, "7 to 72": 11}, "modes_that_carry_the_most_heat": [{"branch": 3, "at": "q = (1/9, 0, 0)", "equivalent_wavevectors": 2, "frequency_cm-1": 50, "speed_km_per_s": 6.2, "lifetime_ps": 23, "percent_of_heat": 3.7}, {"branch": 2, "at": "q = (0, 1/7, 0)", "equivalent_wavevectors": 2, "frequency_cm-1": 33, "speed_km_per_s": 3.9, "lifetime_ps": 38, "percent_of_heat": 2.7}, {"branch": 3, "at": "q = (0, 0, 1/5)", "equivalent_wavevectors": 2, "frequency_cm-1": 46, "speed_km_per_s": 5.7, "lifetime_ps": 19, "percent_of_heat": 2.2}, {"branch": 1, "at": "q = (1/9, 0, 0)", "equivalent_wavevectors": 2, "frequency_cm-1": 27, "speed_km_per_s": 3.6, "lifetime_ps": 37, "percent_of_heat": 2.0}, {"branch": 2, "at": "q = (0, 0, 1/5)", "equivalent_wavevectors": 2, "frequency_cm-1": 28, "speed_km_per_s": 4.1, "lifetime_ps": 34, "percent_of_heat": 2.0}, {"branch": 1, "at": "q = (0, 0, 1/5)", "equivalent_wavevectors": 2, "frequency_cm-1": 24, "speed_km_per_s": 3.4, "lifetime_ps": 47, "percent_of_heat": 2.0}, {"branch": 1, "at": "q = (1/9, 1/7, 0)", "equivalent_wavevectors": 4, "frequency_cm-1": 42, "speed_km_per_s": 3.8, "lifetime_ps": 19, "percent_of_heat": 2.0}, {"branch": 2, "at": "q = (1/9, 1/7, 0)", "equivalent_wavevectors": 4, "frequency_cm-1": 48, "speed_km_per_s": 4.1, "lifetime_ps": 14, "percent_of_heat": 1.8}], "heat_capacity_weighted_anharmonic_linewidth_percent_of_frequency": 3.0, "cubic_forces_at_classical_thermal_displacements_percent_of_harmonic": 18, "four_phonon_percent_of_heat_carrying_phonons_scattering": 10, "tunnelling_percent_of_conductivity": 11}, "ground_state": {"method": "r²SCAN+U", "program": "dft", "energy_above_hull_meV_per_atom": 45, "magnetic_order": "antiferromagnetic"}, "notes_on_the_results": {"notes": ["The direction of the lowest principal value lies 27° from the normal to a and b.", "The conductivity would be 11% higher without four-phonon scattering, and unchanged in the relaxation-time approximation.", "Our own correction for the longest sound waves, which phono3py's mesh samples poorly, gives 13% of the conductivity.", "The grains' walls are taken to scatter every phonon. The conductivity in grains includes 0.54 W/(m K) of tunnelling, which was calculated again with the walls' scattering added to the modes' widths. The values by axis within one grain include tunnelling.", "Tunnelling isn't calculated again for the mean values without four-phonon scattering and with one isotope of each element, but is held at 0.54 W/(m K).", "By the fitted force constants, the lowest optical mode at Γ is 79 cm⁻¹, moving the atoms mostly along a, with 44% of its kinetic energy on O (17% on O5 and 13% on O6), 20% on P (12% on P2), 19% on Ni and 17% on V; and the lowest mode of the waves that double the cell, at q = (0, 0, 1/2), is 53 cm⁻¹, moving the atoms mostly along a, with 42% of its kinetic energy on O (12% on O6 and 12% on O5), 21% on P (12% on P1), 20% on Ni and 17% on V. A mode can be low because its atoms are heavy, so these shares needn't show which atom is held most loosely.", "A separate calculation of its harmonic spectrum, by frozen waves, found no imaginary mode at its own wavevectors."]}, "run_times": {"this_property": ["Drawing of randomly displaced supercells: 4 s on 4 vCPUs (AMD EPYC).", "r²SCAN+U single point, 40 runs (spin-polarised): from 82 s (192 atoms, 4 k-points) to 23 min (240 atoms, 9 k-points) on 16 vCPUs, summing to 2.8 h.", "PBEsol+U single point, 3 runs (48 atoms, spin-polarised): from 9 s (16 k-points) to 20 s (72 k-points) on 16 vCPUs (AMD EPYC), summing to 39 s.", "PBEsol+U search for the lowest filling of the orbitals (48 atoms, 8 k-points, spin-polarised, light settings): 3.2 min on 4 vCPUs (AMD EPYC).", "PBEsol+U relaxation (48 atoms, 16 k-points, spin-polarised, 7 steps): 28 s on 16 vCPUs (Intel Xeon).", "PBEsol+U single point with band energies, 3 runs (48 atoms, 72 k-points, spin-polarised): from 23 s (bands at 15 k-points) to 51 s (bands at 68 k-points) on 16 vCPUs (AMD EPYC), summing to 1.7 min.", "PBEsol+U DFPT permittivity and Born charges with their ground state (48 atoms, 48 k-points, further k-points of its own for the field's response, spin-polarised): 3.0 min on 16 vCPUs (AMD EPYC).", "phono3py and FourPhonon, phonon Boltzmann transport with three-phonon scattering and randomly sampled four-phonon processes, after a fit of force constants to given forces (24 atoms, 315 three-phonon q-points): 9.5 min on 16 vCPUs (AMD EPYC).", "Together these used 49 vCPU-hours."]}}